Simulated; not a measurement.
{"formula": "Ta5NbC6", "space_group": "C2/m", "property": "surface energy and work function", "of": {"face": "(0 0 1)", "termination": "half a plane of Ta2Nb, with 3 C at 1.30 Å beneath it as cut"}, "method": {"name": "r²SCAN on a slab", "program": "dft", "known_error": "In our r²SCAN tests, work functions were 0.2 eV too low on average and up to 0.7 (37 faces of 16 crystals), and five elements' mean surface energies within 21% of measurement; compounds' are untested."}, "notes": ["The surface stress is rough: in our test on one face of a metal, it went from 0.8 to 1.9 N/m with the mesh and the thickness.", "The cut leaves half of one plane on each side, and a face that ends in a whole plane can have very different values.", "The cut breaks 30.9 Ta–Ta (3.15 to 3.17 Å), 27.0 Ta–Nb (3.15 to 3.16 Å), 23.2 Ta–C (2.23 Å) and 11.6 Nb–C (2.25 Å) bonds per nm², for the two new faces together.", "The slab is bare and stoichiometric. A learned potential (PET-OMat) chose its cut and starting positions, from which r²SCAN relaxed it. A reconstruction may have been missed, and no other thickness was tried.", "The values leave out spin–orbit coupling."], "structure": {"cell": {"a": 5.469, "b": 9.472, "c": 5.471, "beta": 109.49}, "sites": [["Ta", "2a", 0, 0, 0], ["Ta", "4g", 0, 0.3347, 0], ["Ta", "4h", 0, 0.1659, 0.5], ["Nb", "2d", 0, 0.5, 0.5], ["C", "4i", 0.2479, 0, 0.7518], ["C", "8j", 0.2481, 0.1683, 0.2485]], "relaxed_in": "r²SCAN", "starting_structure": "a calculated one from the Alexandria database", "slab": {"atoms": 48, "thickness_A": 10.3, "surface_cell": {"a": 5.47, "b": 9.47, "gamma": 90.0}}}, "values": {"surface_energy_J_per_m2": 3.63, "work_function_eV": 3.69, "tensile_surface_stress_averaged_over_directions_N_per_m": 0.3, "outer_atoms_move_out_from_slab_middle_A": {"Ta": -0.3, "Nb": -0.29}}, "ground_state": {"method": "r²SCAN", "program": "dft", "energy_above_hull_meV_per_atom": 5, "magnetic_order": "none"}, "run_times": {"this_property": ["The learned potential PET-OMat, first guess at the structure, which DFT may not use (12 atoms): 8 s on 4 vCPUs (Intel Xeon).", "The learned potential PET-OMat, screening and relaxations of candidate slabs, 3 runs (at most 112 atoms): from 25 s (1 face) to 3.7 min (17 faces) on 16 vCPUs (AMD EPYC), summing to 5.2 min.", "r²SCAN relaxation in a fixed cell, 2 runs (60 atoms, cell with vacuum): 55 s (30 k-points, 6 steps) and 77 s (24 k-points, 8 steps) on 16 vCPUs (AMD EPYC).", "r²SCAN single point, 3 runs: from 36 s (12 atoms, 1,620 k-points) to 2.0 min (12 atoms, 1,680 k-points) on 4 vCPUs, summing to 4.3 min.", "r²SCAN single point (60 atoms, 56 k-points, cell with vacuum): 54 s on 16 vCPUs (AMD EPYC).", "r²SCAN relaxation in a fixed cell (48 atoms, 28 k-points, cell with vacuum, 6 steps): 58 s on 16 vCPUs (Intel Xeon).", "r²SCAN single point, 2 runs: 34 s (48 atoms, 60 k-points, cell with vacuum) and 62 s (24 atoms, 780 k-points) on 16 vCPUs.", "Together these used 3.2 vCPU-hours.", "These runs were for 3 cuts of its faces together."]}}